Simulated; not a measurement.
{"formula": "Ca2PdSi2", "space_group": "P4/mbm", "property": "relaxed structure and formation energy", "method": {"name": "r²SCAN", "program": "dft", "known_error": "On alloys and other crystals with few anions or none in our tests, it missed measured formation enthalpies by 0.05 eV per atom and volumes by 1.5% on average. Its competing phases and elements may have used any of our builds. Put on one zero, their energies agreed within 0.13 meV per atom in nine of ten, but about one magnetic run in fifty ended in another state."}, "notes": ["A learned potential took the relaxation's first steps, and DFT finished it. No distortion of lower symmetry was looked for, except any that an order of spins or orbitals brings, so the crystal may be unstable against one.", "The hull is built from a list of measured and predicted phases of these elements, in the same method. Most of those were relaxed by a learned potential and then loosely by DFT, which in a few left the potential's cell as it was.", "In our tests the cohesive energies of 22 transition metals missed by 0.4 eV per atom on average, and a compound carries its elements' errors in proportion.", "The states at the Fermi level are averaged over about 0.1 eV.", "The formation energy is relative to fcc Ca, fcc Pd (ferromagnetic in r²SCAN, unlike the real metal; the moments lower that metal by about 10 meV per Pd atom) and diamond Si."], "structure": {"cell": {"a": 6.611, "c": 4.64}, "sites": [["Ca", "4g", 0.1707, 0.6707, 0], ["Pd", "2b", 0, 0, 0.5], ["Si", "4h", 0.3664, 0.8664, 0.5]], "relaxed_in": "r²SCAN", "before_relaxation": {"source": "a calculated one from the Alexandria database", "space_group": "P4/mbm", "cell": {"a": 6.637, "c": 4.648}, "sites": [["Ca", "4g", 0.1709, 0.6709, 0], ["Pd", "2b", 0, 0, 0.5], ["Si", "4h", 0.3666, 0.8666, 0.5]]}}, "values": {"formation_energy_eV_per_atom": -0.649, "energy_above_hull_meV_per_atom": 94, "cohesive_energy_eV_per_atom": 4.17, "band_gap_eV": 0.0, "states_at_fermi_level_per_eV_per_atom": 0.22, "unenhanced_sommerfeld_coefficient_mJ_per_K2_per_mol_of_atoms": 0.52, "density_g_per_cm3": 3.98, "volume_Å3_per_atom": 20.28, "magnetic_order": "none", "dimensions_of_bonding": 3, "is_polar": false, "nearest_neighbours_Å": {"Si–Si": 2.5, "Pd–Si": 2.58, "Ca–Si": 2.95}, "neighbours": {"Ca": "6 Si (2 at 2.95 and 4 at 3.08 Å), 5 Ca (1 at 3.19 and 4 at 3.47 Å) and 4 Pd at 3.38 Å", "Pd": "4 Si at 2.58 Å and 8 Ca at 3.38 Å", "Si": "1 Si at 2.50 Å, 2 Pd at 2.58 Å and 6 Ca (2 at 2.95 and 4 at 3.08 Å)"}, "lowest_mixture_of_other_formulas": [{"formula": "Ca3Pd2Si2", "space_group": "Pbcm", "share_of_atoms": 0.467, "formation_energy_eV_per_atom": -0.791, "structure_is_from": "Alexandria"}, {"formula": "Ca2PdSi3", "space_group": "P6/mmm", "share_of_atoms": 0.4, "formation_energy_eV_per_atom": -0.733, "structure_is_by_analogy": true}, {"formula": "CaSi", "space_group": "Cmcm", "share_of_atoms": 0.133, "formation_energy_eV_per_atom": -0.609, "structure_is_from": "the Materials Project"}], "energy_above_that_mixture_meV_per_atom": 94}, "notes_on_the_results": {"notes": ["Another structure of this formula, one from OQMD in space group C2/m, lies 69 meV per atom below the crystal. That structure has a formation energy of −0.719 eV per atom and 20.8 Å³ per atom, and is listed with 10 atoms in its primitive cell. On its own mesh of k-points, that structure's gap is zero in r²SCAN.", "No moments survive from a start with parallel spins.", "Its electrons could fill whole bands, but these overlap the next by at least 0.91 eV."]}, "run_times": {"relaxation_and_ground_state": ["The learned potential PET-MAD, first guess at the structure, which DFT may not use (10 atoms): 13 s on 4 vCPUs (Intel Xeon).", "r²SCAN single point, 4 runs (10 atoms): from 10 s (160 k-points, light settings) to 20 s (432 k-points) on 4 vCPUs (Intel Xeon), summing to 66 s.", "r²SCAN relaxation (10 atoms, 180 k-points, 5 steps): 29 s on 4 vCPUs (Intel Xeon).", "r²SCAN single point with band energies (10 atoms, 216 k-points, bands at 128 k-points): 15 s on 16 vCPUs (Intel Xeon).", "Together these used 11 vCPU-minutes."]}}